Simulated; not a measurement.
{"formula": "VFe5Al2", "space_group": "I4/mmm", "property": "magnetocrystalline anisotropy and orbital moments", "method": {"name": "r²SCAN with spin–orbit coupling, in the projected form, by second variation, summed by tetrahedra, without the spins' canting", "program": "dft", "known_error": "On 20 ferromagnetic metals in our tests, given their measured structures and orders, it had the measured easy direction for 16 and the anisotropy constant within a factor of two for 10, but another order can reverse its sign. r²SCAN has no unique form for spins that can tilt. On 60 random magnets with small cells, in the DFT code but with smearing, older PAW data and coarser k-meshes, the spin–orbit part in its multicollinear form, which we trust less, differed from the projected form's by a median of 21%, and had the other sign for 6."}, "notes": ["The anisotropy is for 0 K, and includes the dipolar energy. We haven't tested the orbital moments against measurements.", "The remaining notes are on the crystal's structure and ground state.", "r²SCAN puts the magnetic metals Cr, Fe and Co too low in energy beside many of their compounds, so one that has been made can seem unstable, most of all where that element is among its competing phases.", "r²SCAN can give a metal moments that are too large, or that the real one lacks, and can choose the wrong order."], "caution": "Some of these results are doubtful; see the notes after them.", "structure": {"cell": {"a": 4.275, "c": 10.939}, "sites": [["V", "2a", 0, 0, 0], ["Fe", "2b", 0, 0, 0.5], ["Fe", "8g", 0, 0.5, 0.121], ["Al", "4e", 0, 0, 0.2537]], "relaxed_in": "r²SCAN", "starting_structure": "a calculated one from the Alexandria database"}, "values": {"anisotropy_constant_MJ_per_m3": -0.017, "anisotropy_energy_meV_per_magnetic_atom": -0.0017, "easy_plane_at_right_angles_to": "c", "direction_is_clear_of_the_k_point_error": false, "spin_magnetisation_T": 1.26, "orbital_moments_μB": {"spins along c": {"V": -0.021, "Fe1": 0.051, "Fe2": 0.052, "Al": -0.003}, "spins along a": {"V": -0.019, "Fe1": 0.047, "Fe2": 0.066, "Al": -0.002}}}, "ground_state": {"method": "r²SCAN", "program": "dft", "energy_above_hull_meV_per_atom": 92, "magnetic_order": "ferrimagnetic"}, "notes_on_the_results": {"notes": ["In the calculated order, spins are opposed in all of the Fe2–V pairs at 2.51 Å and in none of the Fe2–Fe2 pairs at 2.65 Å. An element's sites are numbered as they come in the structure. The real crystal's pattern can be another.", "Spin–orbit coupling is added to the collinear state by second variation. In r²SCAN the spin moments within atomic spheres are V −1.32, Fe1 2.77, Fe2 2.56, Al −0.09 μB. The magnetic atoms are taken to be those of V, Fe1 and Fe2.", "The spins come out lying in the plane at right angles to c. Along c they cost 0.0017 meV per magnetic atom more, so K = −0.0166 MJ/m³, to within about 0.0324 from the k-points and how they are summed. K is too near its error, so which direction is easier isn't settled.", "In meV per magnetic atom, the energy along a less that along c is made of −0.0097 from spin–orbit coupling in second variation with smearing, −0.0018 from removing the smearing and +0.0098 from the dipolar fields between the atoms (without a sample's shape). Half the change in each element's spin–orbit energy is V +0.0012, Fe −0.0128, Al +0.0023. That splits what two elements cause together equally between them, and would add up to the first part if second order were exact.", "Orbital moments are means over a site's atoms, projected on orthogonalised (Löwdin) atomic orbitals, in second variation, and positive where parallel to the atom's spin.", "The anisotropy field 2|K|/M would be 0.0332 T, but no field, magnetic hardness or energy product is given as a value, since K's sign isn't settled.", "The dipolar part is summed over the spin density of the run without spin–orbit coupling. It leaves out each atom's field on itself, taking an atom to be all the points that lie nearest to it. With touching spheres as the atoms, it would be +0.0092 meV per magnetic atom, in place of +0.0098.", "In its projected form, r²SCAN sees the spin density only along the direction that is being tested, so a tilt of the spins away from that direction has no exchange field. Symmetry lets the spins cant when they lie along some of these directions. The projected form leaves out the energy of that canting, which can exceed the whole anisotropy, and reverse its sign.", "The finest k-mesh has 3,456 points. The directions' energies are summed on it by tetrahedra, which have no smearing but converge more slowly with the k-mesh. The density, the spin and orbital moments and the elements' shares have a Gaussian smearing of 0.1 eV. The PAW data and the cutoff, of 561 eV, are the defaults of the DFT code."]}, "run_times": {"this_property": ["r²SCAN single point (8 atoms, 432 k-points, spin-polarised): 14 s on 4 vCPUs (Intel Xeon).", "NumPy and SciPy, dipolar sum over the spin density: 4 s on 4 vCPUs (Intel Xeon).", "r²SCAN single point with force-theorem magnetic anisotropy, continued from the converged state (8 atoms, 432 k-points, 3,456-point k-mesh for the non-self-consistent bands, spin-polarised): 2.5 min on 4 vCPUs (Intel Xeon).", "Together these used 11 vCPU-minutes."]}}